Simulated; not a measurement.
{"formula": "MgNi2In", "space_group": "P4/mmm", "property": "optical response and colour of a metal", "method": {"name": "r²SCAN", "program": "dft", "known_error": "In our tests on 21 metals, its reflectance near 633 nm missed the measured one by 4 percentage points in the median, but by 19 to 28 in copper, TiN and AuAl₂, and in an earlier test by 38 in VN."}, "notes": ["The spectrum is that of independent particles, without local fields or spin–orbit coupling. The free electrons' damping isn't calculated, but taken as 0.1 eV. The transitions between bands are smeared by 0.1 eV, and their lifetimes, which would smooth peaks and dips, are left out.", "A reflectance is a flat surface's at normal incidence, and the colour is that of its mirror reflection in daylight. They and ε are means over polarisations. The film is free-standing and has that mean ε, and the sunlight is AM1.5G. The sphere is far smaller than the wavelength, and a value for a range is a mean over photon energy. The dip is the lowest clear local minimum from 390 to 750 nm, and its place is only rough.", "The lowest plasmon is taken as the first energy at which ε₁ rises through zero with an ε₂ under 2, or under 5 if that zero is sharp. The strongest peak of energy loss can lie far higher. Over 8 eV ε₁ often grazes zero, so the plasmon can be many eV wide, and another zero could have counted. Its energy hasn't been tested against measurement."], "caution": "The crystal's structure or ground state is in some doubt; see the notes after the results.", "structure": {"cell": {"a": 4.239, "c": 3.199}, "sites": [["Mg", "1a", 0, 0, 0], ["Ni", "2e", 0, 0.5, 0.5], ["In", "1c", 0.5, 0.5, 0]], "relaxed_in": "r²SCAN", "starting_structure": "a calculated one from the Open Quantum Materials Database"}, "values": {"unscreened_plasma_energy_of_free_electrons_eV": 6.03, "least_unscreened_plasma_energy_over_polarisations_eV": 5.8, "polarisation_of_plasmon_and_onset": "along c", "lowest_plasmon_eV": 13.6, "interband_onset_eV": null, "reflectance_percent": {"450 nm": 36, "550 nm": 45, "633 nm": 50, "650 nm": 52}, "permittivity_at_633_nm": {"ε1": -3.1, "ε2": 10}, "dip_in_reflectance": {"wavelength_nm": 480, "reflectance_percent": 35}, "interband_ε2": {"0.5 eV": 34, "0.75 eV": 13, "1 eV": 12, "1.25 eV": 13, "1.5 eV": 13, "2 eV": 9.5, "3 eV": 10, "5 eV": 7.2}, "plasmonic_quality_−ε1/ε2_at_633_nm": 0.31, "colour_CIELAB": {"L*": 72, "a*": 1, "b*": 10, "C*": 10}, "sunlight_absorbed_by_an_opaque_piece_percent": 39, "daylight_through_a_10_nm_film_percent": 41, "width_of_hyperbolic_range_eV": 0.0, "absorption_of_a_small_sphere_in_water_um2_per_um3": {"400 to 700 nm": 21, "700 to 1350 nm": 7.5}, "mean_interband_ε2_from_800_to_2500_nm": 15}, "ground_state": {"method": "r²SCAN", "program": "dft", "energy_above_hull_meV_per_atom": 39, "magnetic_order": "none", "kind_of_order_is_decided_in_this_method": false}, "notes_on_the_results": {"notes": ["The free electrons' plasma energy is 6.03 eV (5.8 across c and 6.5 along c). The plasmon is given for light polarised along c, where the crystal conducts best. That polarisation's ε₁ first rises through zero at 2.69 eV, but with an ε₂ of 9.2 that is too damped to count as a plasmon. The lowest zero that is sharp, or has little loss, is the plasmon at 13.60 eV.", "Up to 8 eV, the mean ε₂ of the transitions between bands has a local peak of 17 at 3.6 eV. For light polarised along c, the ε₂ of the transitions between bands is already over 1 at 0.3 eV, the lowest energy that is looked at, so no onset is given. A clear window, in which it stays under 1 just above the plasmon, is looked for only where the plasmon lies under 5 eV.", "At 633 nm, depending on the polarisation, it reflects 49% across c and 51% along c, a contrast of 2 points.", "Between 0.5 and 5 eV, a small sphere of it in water absorbs with its most prominent peak at 2.44 eV, where its cross-section for each volume is 26 μm² per μm³ and ε is 0.40 + 7.9i for the polarisation that absorbs most. By 5 eV that cross-section has risen further, to 72. The sphere's plasmon needs ε₁ near −3.5 and a small ε₂.", "From 2.41 eV to 2.69 eV, ε₁ is negative for one polarisation and positive for another, and that is the widest of several such stretches. But to count as hyperbolic it has to be larger in size than ε₂ in both, and no such range is 0.05 eV wide. Within that stretch it comes nearest at 2.47 eV, where ε is 0.85 + 7.6i across c and −1.1 + 10i along c.", "The remaining notes are on the crystal's structure and ground state.", "Another structure of this formula, one from the Materials Project in space group Fm-3m, lies 24 meV per atom below the crystal.", "The magnetic order is undecided, since the lowest states are too close to rank with confidence."]}, "run_times": {"this_property": ["r²SCAN single point with independent-particle optics (4 atoms, 1,008 k-points, 252-point k-mesh for the optics, 60 bands, k·p interpolation between the k-points): 35 s on 4 vCPUs (Intel Xeon)."]}}